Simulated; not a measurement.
{"formula": "MgAu2Zn", "space_group": "I-4m2", "property": "electric field gradients and quadrupole couplings", "method": {"name": "r²SCAN", "program": "dft", "known_error": "These runs use's own PAW data, which differ from the ground state's."}, "notes": ["The gradients are for atoms at rest. Vzz is the tensor's principal value of largest size. A coupling is the size of eQVzz/h, for the isotope's tabulated quadrupole moment Q (Stone, IAEA, INDC(NDS)-0833, 2021). A site's number counts its element's sites in the structure's order.", "Spin–orbit coupling is left out, which can move the gradients at and beside Au. In our tests it moved some heavy elements' by next to nothing, and Bi's in Bi₂Se₃ by over half."], "caution": "Some of these results are doubtful; see the notes after them.", "values": {"sites": {"Mg": {"Vzz_1e21_V_per_m2": 0.73, "asymmetry": 0.0, "isotope": "25Mg", "quadrupole_coupling_size_MHz": 3.53, "highest_NQR_line_MHz": 1.06}, "Au1": {"Vzz_1e21_V_per_m2": -12.0, "asymmetry": 0.0, "Vzz_axis": "along c", "isotope": "197Au", "quadrupole_coupling_size_MHz": 159, "highest_NQR_line_MHz": 79.5}, "Au2": {"Vzz_1e21_V_per_m2": -13.9, "asymmetry": 0.0, "Vzz_axis": "along c", "isotope": "197Au", "quadrupole_coupling_size_MHz": 184, "highest_NQR_line_MHz": 92.2}, "Zn": {"Vzz_1e21_V_per_m2": 0.66, "asymmetry": 0.0, "isotope": "67Zn", "quadrupole_coupling_size_MHz": 1.94, "highest_NQR_line_MHz": 0.581}}}, "structure": {"cell": {"a": 3.914, "c": 8.559}, "sites": [["Mg", "2a", 0, 0, 0], ["Au", "2b", 0, 0, 0.5], ["Au", "2c", 0, 0.5, 0.25], ["Zn", "2d", 0, 0.5, 0.75]], "relaxed_in": "r²SCAN", "starting_structure": "a calculated one from the Alexandria database"}, "ground_state": {"method": "r²SCAN", "program": "dft", "energy_above_hull_meV_per_atom": 22, "magnetic_order": "none"}, "notes_on_the_results": {"notes": ["By Löwdin's projections in the DFT code, Au1's d orbitals hold 9.80 electrons, and dxy + dx²−y² − (dxz + dyz)/2 − dz² is +0.02, with z along the axis of Vzz; Au2's d orbitals hold 9.79 electrons, and dxy + dx²−y² − (dxz + dyz)/2 − dz² is 0.00, with z along the axis of Vzz. These counts move charge from anions to cations, so they compare only between sites with like neighbours, and to about 0.03 electron. A positive imbalance makes Vzz more positive, but uneven p orbitals, which aren't counted, often outweigh it.", "The gradient at Au1 and Au2 is less sure than the known error says. Those of linear gold(I) were 11 to 38% too small, and those of square-planar gold(III) up to 1.9 mm/s off, most of all where the measured one is near zero.", "At Mg and Zn, a coarser mesh of k-points may change the gradient by up to a quarter, or by 0.04 × 10²¹ V/m² where it is small.", "The remaining notes are on the crystal's structure and ground state.", "The crystal lies 22 meV per atom above another structure of this formula, one from OQMD in space group P6_3/mmc."]}, "run_times": {"this_property": ["r²SCAN single point with electric field gradients (4 atoms, 16,000 k-points): 89 s on 4 vCPUs (Intel Xeon).", "r²SCAN single point with electric field gradients on a coarser k-mesh as a check (4 atoms, 6,615 k-points): 60 s on 4 vCPUs (Intel Xeon).", "r²SCAN single point (4 atoms, 3,200 k-points): 45 s on 4 vCPUs (Intel Xeon).", "Together these used 13 vCPU-minutes."]}}